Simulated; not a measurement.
{"formula": "CaYCuTe3", "space_group": "P2_1/m", "property": "lattice thermal conductivity", "of": {"temperature_K": 600}, "method": {"name": "the phonons' Boltzmann equation with three-phonon, four-phonon and isotope scattering, and wave-like tunnelling between branches, on forces from r²SCAN+rVV10", "program": "The DFT code, phono3py 4.13 and FourPhonon 1.3, with our own scripts for the force constants", "known_error": "In our tests near 300 K, some in PBEsol, crystals that were too anharmonic for this method or had imaginary modes came out at 0.3 to 4 times the measured value."}, "notes": ["The crystal is taken as perfectly ordered, and any mixing of its elements on one kind of site, as in a solid solution, would usually lower the conductivity, and greatly if their masses differ widely.", "An element's sites are numbered in the order in which the structure lists them.", "Wavevectors q are in the reciprocal axes of the conventional cell.", "The values leave out spin–orbit coupling.", "The remaining notes are on the crystal's structure and ground state.", "r²SCAN+rVV10 puts Cu's and Ag's filled d levels too high, so such a compound's gap is typically 0.6 to 1.1 eV too narrow, and can close."], "caution": "Some of these results are doubtful; see the notes after them.", "structure": {"cell": {"a": 8.533, "b": 4.222, "c": 9.896, "beta": 102.46}, "sites": [["Ca", "2e", 0.1953, 0.25, 0.2737], ["Y", "2e", 0.6775, 0.25, 0.1677], ["Cu", "2e", 0.073, 0.25, 0.579], ["Te", "2e", 0.0748, 0.25, 0.8493], ["Te", "2e", 0.5844, 0.25, 0.8435], ["Te", "2e", 0.7567, 0.25, 0.4793]], "relaxed_in": "r²SCAN+rVV10", "starting_structure": "a calculated one from the Alexandria database"}, "values": {"conductivity_W_per_m_K": null}, "ground_state": {"method": "r²SCAN+rVV10", "program": "dft", "energy_above_hull_meV_per_atom": 18, "magnetic_order": "none"}, "notes_on_the_results": {"notes": ["The conductivity isn't settled, since in displacements as large as thermal motion's at 600 K the cubic forces are 31.5% of the harmonic ones, and we trust force constants of the lattice at rest only up to 30%. The fitted force constants give no imaginary phonon.", "Its phonons' widths are on average 11.6% of their frequencies, where we trust this perturbation theory only up to 8%. Without four-phonon scattering, whose calculated rates are unsure once they are so high, the mean width would be 5.7%. The solution itself came to 0.74 W/(m K), as a mean over directions. That and the figures below may be far off, and count as no values. In our tests, crystals that were too anharmonic mostly came out at 0.4 to 0.9 times their measured conductivities, but CuI at 4 times. The force constants were fitted to the forces in 118 randomly displaced supercells, with Born charges found by perturbation theory with r²SCAN.", "By direction, the solution came to 0.63 W/(m K) along a, 0.91 along b and 0.65 along c, and its principal values are 0.61, 0.69 and 0.91. The lowest lies 31° from a.", "The heat capacity is 1.42 MJ/(m³ K). In displacements as large as classical thermal motion's, the cubic forces are 31% of the harmonic ones. The strongest bonds set that figure, which says little of a loosely held atom. Over all the modes, most of which carry little heat, the phonons' widths are on average 11.6% of their frequencies, and would be 5.7% without four-phonon scattering. Four-phonon collisions make 25% of the scattering of those that carry the heat.", "Half of the heat is carried by phonons below 25 cm⁻¹, and nine tenths below 110, in a spectrum that reaches 212. Half is carried by free paths of over 17 nm, in modes that hold 0.49% of the heat capacity. Half is carried by phonons that are faster than 1.9 km/s, and half by those that live longer than 8.3 ps. These medians follow whichever modes still carry the heat, so more scattering can raise them.", "By frequency, in steps of 20 cm⁻¹ from zero, the shares of the heat are 38, 32, 9, 5, 3, 5, 1 and 2%, with 4% above 160. By branch, counted from the lowest at each wavevector, the first 6 carry 31, 23, 21, 2, 2 and 1%, and the other 30 together 20%.", "These are the 8 modes with the largest shares of the heat on this mesh of 735 wavevectors, each with its number of equivalent wavevectors, its frequency, speed and lifetime, and their joint share: branch 1 at q = (0, 0, 1/7), ×2, 9 cm⁻¹, 2.0 km/s, 110 ps, 4.5%; branch 1 at q = (1/7, 0, 0), ×2, 10 cm⁻¹, 2.1 km/s, 62 ps, 3.2%; branch 3 at q = (0, 0, 1/7), ×2, 15 cm⁻¹, 3.0 km/s, 32 ps, 2.9%; branch 3 at q = (1/7, 0, 0), ×2, 17 cm⁻¹, 2.8 km/s, 30 ps, 2.7%; branch 3 at q = (1/7, 0, −1/7), ×2, 22 cm⁻¹, 3.0 km/s, 25 ps, 2.4%; branch 2 at q = (1/7, 1/15, 0), ×4, 16 cm⁻¹, 2.0 km/s, 27 ps, 2.3%; branch 2 at q = (0, 0, 1/7), ×2, 9 cm⁻¹, 1.9 km/s, 61 ps, 2.1%; branch 3 at q = (0, 1/15, 0), ×2, 22 cm⁻¹, 4.0 km/s, 12 ps, 2.1%. The modes nearest Γ also stand for the longer waves that the mesh misses, so their shares, and those of the lowest frequencies, depend on the mesh. The four-phonon rates are sampled at random, so the lifetime and share of a mode that is scattered mostly that way can be far off.", "It would be 32% higher without four-phonon scattering, the same with one isotope of each element, and the same by relaxation times, which treat every collision as resisting the flow. Tunnelling between modes gives 27% of it, or 0.20 W/(m K), which is left out of the shares of the heat above. Our own correction for the longest sound waves, which phono3py's mesh samples poorly, gives 11% of the conductivity. In grains of 100 nm, whose walls scatter every phonon, it is 0.61 W/(m K), or 82% as much. That includes 0.20 W/(m K) of tunnelling, which was calculated again with the walls' scattering added to the modes' widths. Of the heat in those grains, tunnelling aside, half is carried below 29 cm⁻¹ and nine tenths below 120, and the lowest three branches carry 68%. With tunnelling, the conductivity within such a grain is 0.51 W/(m K) along a, 0.82 along b and 0.48 along c. Tunnelling isn't calculated again for the mean values without four-phonon scattering and with one isotope of each element, but is held at 0.20 W/(m K).", "By the fitted force constants, the lowest optical mode at Γ is 40 cm⁻¹, with 62% of its kinetic energy on Te (32% on Te1 and 22% on Te2), 25% on Y and 12% on Ca; and the lowest mode of the waves that double the cell, at q = (1/2, 0, 1/2), is 12 cm⁻¹, with 66% of its kinetic energy on Te (36% on Te3 and 17% on Te2), 17% on Cu and 13% on Y. Under 40 cm⁻¹ the fit can be off by tens of cm⁻¹, and can hide a weak instability. A mode can be low because its atoms are heavy, so these shares needn't show which atom is held most loosely.", "At 600 K its phonons are strongly damped. Heat then also shifts their frequencies, which is left out, and can change the value by a third or more.", "A separate calculation of its harmonic spectrum, by frozen waves, found no imaginary mode at its own wavevectors."]}, "run_times": {"this_property": ["Drawing of randomly displaced supercells: 2 s on 4 vCPUs (AMD EPYC).", "r²SCAN+rVV10 single point, 122 runs: from 9 s (36 atoms, 2×2×2 k-mesh) to 1.7 min (60 atoms, 18 k-points) on 16 vCPUs, summing to 61 min.", "r²SCAN DFPT permittivity and Born charges with their ground state (12 atoms, 120 k-points, further k-points of its own for the field's response): 4.4 min on 16 vCPUs (Intel Xeon).", "phono3py and FourPhonon, phonon Boltzmann transport with three-phonon scattering and randomly sampled four-phonon processes, after a fit of force constants to given forces (12 atoms, 735 three-phonon q-points): 8.1 min on 16 vCPUs (Intel Xeon).", "Together these used 20 vCPU-hours."]}}